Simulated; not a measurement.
{"formula": "ZrCrAs2", "space_group": "P-3m1", "property": "orbital make-up of the electronic states", "method": {"name": "r²SCAN, with Löwdin's projections of the states", "program": "our DFT code", "known_error": "In our tests on 61 crystals, our DFT code and VASP agreed within 0.05 eV on a centre and 1 point on a share nine times in ten, but another choice of orbitals often changes a share by 10 to 60% of itself, and typically moves a centre by 0.1 eV, or by 0.3 for an early metal's d and 0.7 for a metal's p."}, "notes": ["Our DFT code projects the states on free atoms' orbitals, made orthogonal by Löwdin's method, and our own script averages over energy, so counts and shares are approximate.", "A shell's centre is the mean energy of the middle 80% of its filled states, over all its element's atoms, and its marks are the means around their 10% and 90% points. Its count includes its share of the bonds, so a formally empty shell has one too.", "Energies are from the Fermi level, and states are counted down to −17 eV. A shell may have gaps between its marks, so its centre is a mean and needn't be a level. Weight in a distant band can pull a mark far out, and the centre too.", "Densities of states are of both spins, and are converged to about 5%, except beside narrow peaks and in dips. Those at the Fermi level are averaged over about 0.1 eV, so beside a steep edge they take in its tail.", "The rest of the states lies in shells that aren't named, such as most elements' outer s, or in no orbital, as between the atoms. Most metals' empty p shells aren't projected on, so their neighbours' counts and shares take in part of that weight.", "The remaining notes are on the crystal's structure and ground state.", "r²SCAN puts the magnetic metals Cr, Fe and Co too low in energy beside many of their compounds, so one that has been made can seem unstable, most of all where that element is among its competing phases.", "r²SCAN can give a metal moments that are too large, or that the real one lacks, and can choose the wrong order."], "values": {"filled_shells": {"Zr 4d": {"electrons_per_atom": 3.0, "centre_eV": -2.64, "lower_mark_eV": null, "upper_mark_eV": -0.3}, "Cr 3d": {"electrons_per_atom": 4.9, "centre_eV": -2.32, "lower_mark_eV": -4.7, "upper_mark_eV": -0.8}, "As 4s": {"electrons_per_atom": 1.6, "centre_eV": -11.26, "lower_mark_eV": -12.1, "upper_mark_eV": -9.4}, "As 4p": {"electrons_per_atom": 3.8, "centre_eV": -3.33, "lower_mark_eV": -5.1, "upper_mark_eV": -1.5}}, "states_at_the_fermi_level_per_eV_per_atom": 0.38, "mean_states_per_eV_per_atom_in_ranges_from_the_fermi_level": {"−1.5 to 0 eV": 0.52, "−0.3 to 0 eV": 0.5, "0 to 0.3 eV": 0.35, "0 to 1.5 eV": 0.52}, "shares_at_the_fermi_level_percent": {"Zr 4d": 44, "Cr 3d": 31, "As 4p": 18, "As 4s": 2, "the rest": 5}, "states_at_the_fermi_level_per_eV_per_atom_of_its_element": {"Zr 4d": 0.67, "Cr 3d": 0.46, "As 4s": 0.014, "As 4p": 0.14}}, "structure": {"cell": {"a": 3.721, "c": 6.263}, "sites": [["Zr", "1a", 0, 0, 0], ["Cr", "1b", 0, 0, 0.5], ["As", "2d", "1/3", "2/3", 0.2752]], "relaxed_in": "r²SCAN", "starting_structure": "a calculated one, made by putting other elements into a structure from the Materials Project or the Crystallography Open Database and relaxing it with the learned potential PET-OMat"}, "ground_state": {"method": "r²SCAN", "program": "our DFT code", "energy_above_hull_meV_per_atom": 15, "magnetic_order": "antiferromagnetic"}, "notes_on_the_results": {"notes": ["Part of Zr 4d lies far down, among the s bands, which pull its lower mark down to −7.7 eV, so that isn't given as a value.", "Within 1.5 eV of the Fermi level the density of states, per eV and atom and averaged over about 0.1 eV, is highest (0.91) at −1.35 eV. Within 1.5 eV of the Fermi level it is lowest (0.29) at −0.80 eV."]}, "run_times": {"this_property": ["Our DFT code, r²SCAN single point with density of states (8 atoms, 363 k-points, 2,400-point k-mesh for the density of states, spin-polarised): 18 s on 16 vCPUs (AMD EPYC)."]}}